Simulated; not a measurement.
{"material": "amorphous Al₀.₈Y₀.₂O₁.₅ on GaN", "family": "amorphous insulators on GaN and silicon carbide", "design": {"channel": "GaN", "host": "Al", "guest": "Y", "share": 0.2, "nitrogen": 0}, "what": "one periodic stack of amorphous Al₀.₈Y₀.₂O₁.₅ and GaN(0001), with two interfaces", "formula": "Al40Ga120Y10H18N120O84", "method": "Quenched from the melt with the learned potential PET-MAD, and partly relaxed in r²SCAN with the channel's inner planes held. The barriers use this stack's line-up, HSE06 edges for the channel, and dielectric-dependent PBE0 edges for the vibrating glass. The channel is two mirrored halves, whose backs are capped with hydrogen and face each other across a gap.", "check_against_measurements": {"summary": "Barriers for holes were compared with 18 photoemission values from three groups, mostly of simple oxides on GaN. A change of insulator within one group's values was 0.63 eV off, against 1.03 eV for predicting no change, but among the metal oxides alone it was hardly better than predicting no change. Barriers for electrons failed the same check (1.6 eV off, no better than no change), and oxynitrides, the interface's own dipole and the other properties are unchecked.", "properties": {"barrier for holes": {"bar": "missed, with an error in a change of 0.63 eV, where 0.5 was allowed and predicting no change gives 1.03", "least_change_taken_as_resolved": "0.65 eV"}}, "failed": {"barrier for electrons": "an error in a change of 1.63 eV, against a bar of 0.50 and 1.60 for predicting no change"}}, "known_limit": "Against 12 measured cases on GaN and SiC, ten of this method's conduction edges were within about 0.8 eV, as often high as low. MgO's was about 3 eV too low, and that of an oxide of Al and Ti 1.5 eV too high. So a change in the barrier for electrons between insulators was no better than predicting none.", "caveats": ["By our own rule, a cell is partly crystallised if its cations' strongest Bragg peak is over half a perfect crystal's. Glassy ones have 0.15 to 0.4 of it, and some lie between.", "The hybrid's gaps of these glasses can miss those of real films by about 2 eV either way. Silica's is 9.9 eV against a measured 8.9 (Afanas'ev and Stesmans, 2000), and MgO's barriers on GaN are 2.3 eV for holes and 0.1 for electrons, against a measured 1.2 and 2.8 (Supardan and colleagues, 2019)."], "against_photoemission": "This very pair wasn't compared. In the check's Al₂O₃ on GaN, the insulator's conduction edge over the channel's valence edge is 0.13 eV above the median of 3 series of measurements (whose values span 0.8 eV), and the barrier for holes is within 0.1 eV of the median of 2 series of measurements (whose values span 0.8 eV). This design may miss by another amount.", "quench_ps": 13.8, "partly_crystallised": false, "strongest_bragg_peak_of_the_cations": 0.155, "barriers_ev": {"electrons": 2.189, "holes": 1.55}, "r2scan_gap_at_one_k_point_ev": 2.291, "largest_force_left_ev_angstrom": 0.11, "structure_from_learned_potential": {"lattice_angstrom": [[9.567, 5.524, 0.0], [-9.567, 5.524, 0.0], [0.0, 0.0, 46.02]], "sites_fractional": [["Ga", 0.005, 0.5044, 0.6107], ["Ga", 0.1771, 0.8337, 0.6115], ["Ga", 0.005, 0.0047, 0.6076], ["Ga", 0.1716, 0.3276, 0.6092], ["Ga", 0.3337, 0.6638, 0.6083], ["Ga", 0.3406, 0.1678, 0.6093], ["Ga", 0.506, 0.504, 0.6064], ["Ga", 0.6737, 0.8375, 0.6095], ["Ga", 0.5011, 0.0035, 0.6117], ["Ga", 0.6761, 0.34, 0.6086], ["Ga", 0.8365, 0.6677, 0.6091], ["Ga", 0.8321, 0.1661, 0.6109], ["N", 0.1692, 0.667, 0.5952], ["N", 0.3366, 0.9996, 0.5956], ["N", 0.1746, 0.1666, 0.5939], ["N", 0.3354, 0.4985, 0.5945], ["N", 0.5028, 0.8354, 0.5979], ["N", 0.5067, 0.336, 0.596], ["N", 0.6732, 0.6715, 0.5945], ["N", 0.8364, 0.0037, 0.5951], ["N", 0.6676, 0.1679, 0.5957], ["N", 0.8412, 0.5049, 0.595], ["N", 0.0071, 0.8345, 0.598], ["N", 0.0034, 0.334, 0.5983], ["Ga", 0.1664, 0.6668, 0.5532], ["Ga", 0.3337, 0.9995, 0.5535], ["Ga", 0.1681, 0.167, 0.5525], ["Ga", 0.333, 0.4996, 0.5526], ["Ga", 0.5006, 0.8343, 0.554], ["Ga", 0.5006, 0.3329, 0.5531], ["Ga", 0.668, 0.6679, 0.5526], ["Ga", 0.8335, 0.0008, 0.553], ["Ga", 0.6664, 0.1662, 0.5535], ["Ga", 0.8345, 0.5006, 0.5529], ["Ga", 0.0016, 0.8334, 0.5539], ["Ga", 0.0002, 0.3334, 0.5542], ["N", 0.0, 0.5, 0.5393], ["N", 0.1667, 0.8333, 0.5393], ["N", 0.0, 0.0, 0.5393], ["N", 0.1667, 0.3333, 0.5393], ["N", 0.3333, 0.6667, 0.5393], ["N", 0.3333, 0.1667, 0.5393], ["N", 0.5, 0.5, 0.5393], ["N", 0.6667, 0.8333, 0.5393], ["N", 0.5, 0.0, 0.5393], ["N", 0.6667, 0.3333, 0.5393], ["N", 0.8333, 0.6667, 0.5393], ["N", 0.8333, 0.1667, 0.5393], ["Ga", 0.0, 0.5, 0.4968], ["Ga", 0.1667, 0.8333, 0.4968], ["Ga", 0.0, 0.0, 0.4968], ["Ga", 0.1667, 0.3333, 0.4968], ["Ga", 0.3333, 0.6667, 0.4968], ["Ga", 0.3333, 0.1667, 0.4968], ["Ga", 0.5, 0.5, 0.4968], ["Ga", 0.6667, 0.8333, 0.4968], ["Ga", 0.5, 0.0, 0.4968], ["Ga", 0.6667, 0.3333, 0.4968], ["Ga", 0.8333, 0.6667, 0.4968], ["Ga", 0.8333, 0.1667, 0.4968], ["N", 0.1667, 0.6667, 0.4829], ["N", 0.3333, 1.0, 0.4829], ["N", 0.1667, 0.1667, 0.4829], ["N", 0.3333, 0.5, 0.4829], ["N", 0.5, 0.8333, 0.4829], ["N", 0.5, 0.3333, 0.4829], ["N", 0.6667, 0.6667, 0.4829], ["N", 0.8333, 1.0, 0.4829], ["N", 0.6667, 0.1667, 0.4829], ["N", 0.8333, 0.5, 0.4829], ["N", 0.0, 0.8333, 0.4829], ["N", 1.0, 0.3333, 0.4829], ["Ga", 0.1667, 0.6667, 0.4404], ["Ga", 0.3333, 1.0, 0.4404], ["Ga", 0.1667, 0.1667, 0.4404], ["Ga", 0.3333, 0.5, 0.4404], ["Ga", 0.5, 0.8333, 0.4404], ["Ga", 0.5, 0.3333, 0.4404], ["Ga", 0.6667, 0.6667, 0.4404], ["Ga", 0.8333, 1.0, 0.4404], ["Ga", 0.6667, 0.1667, 0.4404], ["Ga", 0.8333, 0.5, 0.4404], ["Ga", 0.0, 0.8333, 0.4404], ["Ga", 1.0, 0.3333, 0.4404], ["N", 0.0, 0.5, 0.4265], ["N", 0.1667, 0.8333, 0.4265], ["N", 0.0, 0.0, 0.4265], ["N", 0.1667, 0.3333, 0.4265], ["N", 0.3333, 0.6667, 0.4265], ["N", 0.3333, 0.1667, 0.4265], ["N", 0.5, 0.5, 0.4265], ["N", 0.6667, 0.8333, 0.4265], ["N", 0.5, 0.0, 0.4265], ["N", 0.6667, 0.3333, 0.4265], ["N", 0.8333, 0.6667, 0.4265], ["N", 0.8333, 0.1667, 0.4265], ["Ga", 0.0, 0.5, 0.3839], ["Ga", 0.1667, 0.8333, 0.3839], ["Ga", 0.0, 0.0, 0.3839], ["Ga", 0.1667, 0.3333, 0.3839], ["Ga", 0.3333, 0.6667, 0.3839], ["Ga", 0.3333, 0.1667, 0.3839], ["Ga", 0.5, 0.5, 0.3839], ["Ga", 0.6667, 0.8333, 0.3839], ["Ga", 0.5, 0.0, 0.3839], ["Ga", 0.6667, 0.3333, 0.3839], ["Ga", 0.8333, 0.6667, 0.3839], ["Ga", 0.8333, 0.1667, 0.3839], ["N", 0.1667, 0.6667, 0.37], ["N", 0.3333, 1.0, 0.37], ["N", 0.1667, 0.1667, 0.37], ["N", 0.3333, 0.5, 0.37], ["N", 0.5, 0.8333, 0.37], ["N", 0.5, 0.3333, 0.37], ["N", 0.6667, 0.6667, 0.37], ["N", 0.8333, 1.0, 0.37], ["N", 0.6667, 0.1667, 0.37], ["N", 0.8333, 0.5, 0.37], ["N", 0.0, 0.8333, 0.37], ["N", 1.0, 0.3333, 0.37], ["H", 0.3333, 1.0, 0.3479], ["H", 0.1667, 0.1667, 0.3479], ["H", 0.3333, 0.5, 0.3479], ["H", 0.5, 0.8333, 0.3479], ["H", 0.6667, 0.6667, 0.3479], ["H", 0.6667, 0.1667, 0.3479], ["H", 0.8333, 0.5, 0.3479], ["H", 0.0, 0.8333, 0.3479], ["H", 1.0, 0.3333, 0.3479], ["Ga", 0.0058, 0.5058, 0.0008], ["Ga", 0.1684, 0.8413, 0.0008], ["Ga", 0.0019, 0.0046, 0.0017], ["Ga", 0.1696, 0.3387, 0.9985], ["Ga", 0.3389, 0.668, 0.0022], ["Ga", 0.3433, 0.1721, 0.9963], ["Ga", 0.5012, 0.499, 0.0026], ["Ga", 0.6684, 0.838, 1.0], ["Ga", 0.4967, 0.997, 0.9997], ["Ga", 0.6732, 0.3359, 0.9981], ["Ga", 0.837, 0.6683, 0.0023], ["Ga", 0.831, 0.1641, 0.9998], ["N", 0.1724, 0.6743, 0.0141], ["N", 0.3355, 0.0061, 0.0137], ["N", 0.1742, 0.1726, 0.0116], ["N", 0.3337, 0.4997, 0.0153], ["N", 0.503, 0.835, 0.0148], ["N", 0.5069, 0.3331, 0.0138], ["N", 0.6698, 0.6711, 0.014], ["N", 0.834, 0.0022, 0.0148], ["N", 0.6652, 0.1659, 0.013], ["N", 0.8369, 0.501, 0.0141], ["N", 0.0006, 0.8369, 0.0154], ["N", 0.9995, 0.3333, 0.0128], ["Ga", 0.1675, 0.6681, 0.0566], ["Ga", 0.334, 0.0017, 0.056], ["Ga", 0.1691, 0.1683, 0.0553], ["Ga", 0.333, 0.4995, 0.057], ["Ga", 0.5008, 0.834, 0.0568], ["Ga", 0.5009, 0.332, 0.056], ["Ga", 0.6671, 0.6678, 0.0566], ["Ga", 0.8331, 0.0002, 0.0568], ["Ga", 0.6663, 0.1667, 0.0558], ["Ga", 0.8331, 0.4992, 0.0565], ["Ga", 0.0003, 0.8339, 0.0571], ["Ga", 0.0, 0.3328, 0.0559], ["N", 0.0, 0.5, 0.0703], ["N", 0.1667, 0.8333, 0.0703], ["N", 0.0, 0.0, 0.0703], ["N", 0.1667, 0.3333, 0.0703], ["N", 0.3333, 0.6667, 0.0703], ["N", 0.3333, 0.1667, 0.0703], ["N", 0.5, 0.5, 0.0703], ["N", 0.6667, 0.8333, 0.0703], ["N", 0.5, 0.0, 0.0703], ["N", 0.6667, 0.3333, 0.0703], ["N", 0.8333, 0.6667, 0.0703], ["N", 0.8333, 0.1667, 0.0703], ["Ga", 0.0, 0.5, 0.1129], ["Ga", 0.1667, 0.8333, 0.1129], ["Ga", 0.0, 0.0, 0.1129], ["Ga", 0.1667, 0.3333, 0.1129], ["Ga", 0.3333, 0.6667, 0.1129], ["Ga", 0.3333, 0.1667, 0.1129], ["Ga", 0.5, 0.5, 0.1129], ["Ga", 0.6667, 0.8333, 0.1129], ["Ga", 0.5, 0.0, 0.1129], ["Ga", 0.6667, 0.3333, 0.1129], ["Ga", 0.8333, 0.6667, 0.1129], ["Ga", 0.8333, 0.1667, 0.1129], ["N", 0.1667, 0.6667, 0.1268], ["N", 0.3333, 1.0, 0.1268], ["N", 0.1667, 0.1667, 0.1268], ["N", 0.3333, 0.5, 0.1268], ["N", 0.5, 0.8333, 0.1268], ["N", 0.5, 0.3333, 0.1268], ["N", 0.6667, 0.6667, 0.1268], ["N", 0.8333, 1.0, 0.1268], ["N", 0.6667, 0.1667, 0.1268], ["N", 0.8333, 0.5, 0.1268], ["N", 0.0, 0.8333, 0.1268], ["N", 1.0, 0.3333, 0.1268], ["Ga", 0.1667, 0.6667, 0.1693], ["Ga", 0.3333, 1.0, 0.1693], ["Ga", 0.1667, 0.1667, 0.1693], ["Ga", 0.3333, 0.5, 0.1693], ["Ga", 0.5, 0.8333, 0.1693], ["Ga", 0.5, 0.3333, 0.1693], ["Ga", 0.6667, 0.6667, 0.1693], ["Ga", 0.8333, 1.0, 0.1693], ["Ga", 0.6667, 0.1667, 0.1693], ["Ga", 0.8333, 0.5, 0.1693], ["Ga", 0.0, 0.8333, 0.1693], ["Ga", 1.0, 0.3333, 0.1693], ["N", 0.0, 0.5, 0.1832], ["N", 0.1667, 0.8333, 0.1832], ["N", 0.0, 0.0, 0.1832], ["N", 0.1667, 0.3333, 0.1832], ["N", 0.3333, 0.6667, 0.1832], ["N", 0.3333, 0.1667, 0.1832], ["N", 0.5, 0.5, 0.1832], ["N", 0.6667, 0.8333, 0.1832], ["N", 0.5, 0.0, 0.1832], ["N", 0.6667, 0.3333, 0.1832], ["N", 0.8333, 0.6667, 0.1832], ["N", 0.8333, 0.1667, 0.1832], ["Ga", 0.0, 0.5, 0.2257], ["Ga", 0.1667, 0.8333, 0.2257], ["Ga", 0.0, 0.0, 0.2257], ["Ga", 0.1667, 0.3333, 0.2257], ["Ga", 0.3333, 0.6667, 0.2257], ["Ga", 0.3333, 0.1667, 0.2257], ["Ga", 0.5, 0.5, 0.2257], ["Ga", 0.6667, 0.8333, 0.2257], ["Ga", 0.5, 0.0, 0.2257], ["Ga", 0.6667, 0.3333, 0.2257], ["Ga", 0.8333, 0.6667, 0.2257], ["Ga", 0.8333, 0.1667, 0.2257], ["N", 0.1667, 0.6667, 0.2397], ["N", 0.3333, 1.0, 0.2397], ["N", 0.1667, 0.1667, 0.2397], ["N", 0.3333, 0.5, 0.2397], ["N", 0.5, 0.8333, 0.2397], ["N", 0.5, 0.3333, 0.2397], ["N", 0.6667, 0.6667, 0.2397], ["N", 0.8333, 1.0, 0.2397], ["N", 0.6667, 0.1667, 0.2397], ["N", 0.8333, 0.5, 0.2397], ["N", 0.0, 0.8333, 0.2397], ["N", 1.0, 0.3333, 0.2397], ["H", 0.3333, 1.0, 0.2618], ["H", 0.1667, 0.1667, 0.2618], ["H", 0.3333, 0.5, 0.2618], ["H", 0.5, 0.8333, 0.2618], ["H", 0.6667, 0.6667, 0.2618], ["H", 0.6667, 0.1667, 0.2618], ["H", 0.8333, 0.5, 0.2618], ["H", 0.0, 0.8333, 0.2618], ["H", 1.0, 0.3333, 0.2618], ["Y", 0.658, 0.6548, 0.938], ["Al", 0.9571, 0.0964, 0.7996], ["O", 0.1754, 0.2563, 0.9009], ["Y", 0.8598, 0.0133, 0.6767], ["O", 0.9217, 0.7708, 0.7551], ["O", 0.1312, 0.3783, 0.7353], ["Al", 0.9527, 0.2562, 0.7415], ["Al", 0.6087, 0.2786, 0.7969], ["O", 0.1293, 0.4822, 0.9086], ["O", 0.6592, 0.8451, 0.9588], ["O", 0.6627, 0.5704, 0.7457], ["O", 0.2503, 0.1486, 0.7626], ["O", 0.4066, 0.5897, 0.7462], ["Y", 0.872, 0.538, 0.7498], ["Al", 0.7309, 0.2093, 0.9386], ["O", 0.1424, 0.8775, 0.9626], ["Al", 0.7449, 0.0052, 0.7425], ["Y", 0.8881, 0.769, 0.8756], ["O", 0.0412, 0.5358, 0.9612], ["O", 0.03, 0.7707, 0.9158], ["O", 0.354, 0.4828, 0.6966], ["Al", 0.5355, 0.7173, 0.8839], ["Al", 0.4073, 0.9482, 0.7433], ["O", 0.8402, 0.3221, 0.7458], ["O", 0.9937, 0.9957, 0.8668], ["O", 0.4062, 0.355, 0.7306], ["O", 0.8424, 0.8453, 0.9202], ["O", 0.6955, 0.8059, 0.8649], ["O", 0.1831, 0.3777, 0.9587], ["O", 0.3196, 0.7959, 0.8148], ["O", 0.3802, 0.7901, 0.7593], ["O", 0.2828, 0.767, 0.9211], ["O", 0.51, 0.5394, 0.6463], ["O", 0.0192, 0.0569, 0.6456], ["Al", 0.8324, 0.9904, 0.9396], ["O", 0.4043, 0.6845, 0.8599], ["Al", 0.8452, 0.5152, 0.6674], ["O", 0.8269, 0.0081, 0.8264], ["O", 0.0557, 0.2722, 0.8038], ["O", 0.118, 0.598, 0.7615], ["Al", 0.2323, 0.5796, 0.7362], ["O", 0.0335, 0.9831, 0.7953], ["Al", 0.3416, 0.4884, 0.66], ["O", 0.0101, 0.5489, 0.6511], ["Y", 0.2088, 0.6753, 0.8756], ["O", 0.8034, 0.1272, 0.9593], ["O", 0.21, 0.6433, 0.7033], ["Y", 0.3502, 0.3715, 0.93], ["Al", 0.4249, 0.2801, 0.7612], ["O", 0.3494, 0.6586, 0.9614], ["O", 0.1581, 0.9733, 0.6803], ["O", 0.1434, 0.5241, 0.8372], ["O", 0.5013, 0.0416, 0.6517], ["O", 0.9682, 0.9877, 0.9621], ["Al", 0.8647, 0.0558, 0.8668], ["O", 0.5573, 0.7684, 0.8045], ["O", 0.3484, 0.9765, 0.7106], ["Al", 0.4309, 0.4167, 0.8255], ["Al", 0.2133, 0.0349, 0.7918], ["Al", 0.3861, 0.6799, 0.8227], ["O", 0.5633, 0.4861, 0.8506], ["O", 0.6396, 0.6674, 0.6995], ["Al", 0.6235, 0.4218, 0.8777], ["O", 0.5066, 0.4923, 0.9637], ["O", 0.5445, 0.1183, 0.8137], ["Al", 0.9721, 0.8416, 0.9454], ["Al", 0.5108, 0.7426, 0.7661], ["O", 0.3344, 0.1477, 0.6493], ["Al", 0.6683, 0.6687, 0.6627], ["Al", 0.4383, 0.1568, 0.9243], ["Al", 0.2048, 0.7516, 0.7829], ["O", 0.8509, 0.6723, 0.9615], ["O", 0.2374, 0.8247, 0.65], ["Al", 0.5466, 0.9931, 0.8881], ["O", 0.4014, 0.9355, 0.8661], ["Al", 0.327, 0.992, 0.6711], ["O", 0.7212, 0.3547, 0.6481], ["Al", 0.0335, 0.2875, 0.9014], ["Al", 0.5108, 0.5381, 0.7237], ["Al", 0.2452, 0.3333, 0.7174], ["Al", 0.1765, 0.3876, 0.827], ["Al", 0.9402, 0.7959, 0.7933], ["O", 0.7193, 0.3402, 0.9585], ["O", 0.2694, 0.0317, 0.8271], ["O", 0.7383, 0.5593, 0.9022], ["O", 0.7037, 0.0781, 0.8693], ["Y", 0.8939, 0.5297, 0.9282], ["O", 0.7433, 0.3702, 0.8613], ["O", 0.0068, 0.6573, 0.8645], ["O", 0.8878, 0.1036, 0.7656], ["O", 0.8429, 0.1245, 0.7145], ["Y", 0.9397, 0.5178, 0.8276], ["O", 0.2916, 0.6079, 0.6473], ["Al", 0.2069, 0.8685, 0.9281], ["O", 0.2208, 0.3198, 0.6479], ["O", 0.2558, 0.9243, 0.7684], ["Y", 0.115, 0.9707, 0.7245], ["O", 0.891, 0.1015, 0.9082], ["O", 0.8514, 0.3184, 0.9113], ["O", 0.9596, 0.2616, 0.8647], ["O", 0.2808, 0.0254, 0.9091], ["O", 0.3792, 0.2009, 0.9563], ["O", 0.2658, 0.3019, 0.8419], ["O", 0.8927, 0.8936, 0.7106], ["O", 0.5981, 0.0308, 0.7443], ["Al", 0.1841, 0.5318, 0.9452], ["Y", 0.2166, 0.1258, 0.8707], ["Al", 0.7998, 0.2599, 0.8746], ["O", 0.8627, 0.5491, 0.7039], ["Al", 0.7137, 0.8241, 0.8263], ["O", 0.4621, 0.9616, 0.9609], ["O", 0.677, 0.8283, 0.7491], ["O", 0.3497, 0.5127, 0.8109], ["O", 0.6383, 0.2202, 0.6983], ["O", 0.4839, 0.5813, 0.9084], ["Al", 0.1829, 0.6584, 0.6674], ["Al", 0.7718, 0.744, 0.731], ["Al", 0.6675, 0.2112, 0.7335], ["O", 0.4762, 0.2971, 0.8996], ["O", 0.8142, 0.7446, 0.8203], ["O", 0.7909, 0.144, 0.6504], ["O", 0.7057, 0.8323, 0.649], ["O", 0.8003, 0.6345, 0.6494], ["O", 0.4778, 0.3375, 0.7976], ["O", 0.5459, 0.8543, 0.9079], ["Al", 0.1804, 0.1371, 0.6649], ["O", 0.7764, 0.4227, 0.7954], ["O", 0.0405, 0.7155, 0.8006], ["Al", 0.4495, 0.8192, 0.9418], ["Al", 0.3986, 0.9802, 0.8295], ["Al", 0.6637, 0.1852, 0.664], ["O", 0.5576, 0.2367, 0.7581], ["O", 0.1413, 0.1739, 0.7009], ["O", 0.577, 0.122, 0.9158]]}, "structure_after_r2scan": {"lattice_angstrom": [[9.567, 5.524, 0.0], [-9.567, 5.524, 0.0], [0.0, 0.0, 46.02]], "sites_fractional": [["Ga", 0.0012, 0.5025, 0.6108], ["Ga", 0.1733, 0.8314, 0.6115], ["Ga", 0.0012, 0.0026, 0.6077], ["Ga", 0.168, 0.3254, 0.6091], ["Ga", 0.3299, 0.6616, 0.6087], ["Ga", 0.336, 0.1651, 0.6097], ["Ga", 0.5021, 0.5022, 0.6069], ["Ga", 0.6703, 0.8352, 0.6101], ["Ga", 0.4969, 0.0013, 0.6118], ["Ga", 0.6726, 0.3375, 0.6089], ["Ga", 0.8324, 0.6653, 0.6096], ["Ga", 0.828, 0.1635, 0.6114], ["N", 0.1661, 0.6651, 0.5953], ["N", 0.3329, 0.9976, 0.5956], ["N", 0.1711, 0.1646, 0.5939], ["N", 0.3322, 0.497, 0.5945], ["N", 0.4995, 0.8333, 0.5981], ["N", 0.5031, 0.3341, 0.5963], ["N", 0.6698, 0.6694, 0.5947], ["N", 0.8324, 0.0015, 0.5952], ["N", 0.6641, 0.1659, 0.5958], ["N", 0.8375, 0.5029, 0.5951], ["N", 0.0033, 0.8322, 0.598], ["N", 0.9997, 0.332, 0.5984], ["Ga", 0.1662, 0.6666, 0.5533], ["Ga", 0.3333, 0.9995, 0.5536], ["Ga", 0.1679, 0.1668, 0.5526], ["Ga", 0.3327, 0.4995, 0.5527], ["Ga", 0.5003, 0.8341, 0.5543], ["Ga", 0.5002, 0.3328, 0.5534], ["Ga", 0.6677, 0.6677, 0.5528], ["Ga", 0.8329, 0.0006, 0.5532], ["Ga", 0.6661, 0.166, 0.5537], ["Ga", 0.8342, 0.5006, 0.5531], ["Ga", 0.0012, 0.833, 0.5541], ["Ga", 0.9997, 0.3331, 0.5544], ["N", 0.0, 0.5, 0.5393], ["N", 0.1667, 0.8333, 0.5393], ["N", 0.0, 0.0, 0.5393], ["N", 0.1667, 0.3333, 0.5393], ["N", 0.3333, 0.6667, 0.5393], ["N", 0.3333, 0.1667, 0.5393], ["N", 0.5, 0.5, 0.5393], ["N", 0.6667, 0.8333, 0.5393], ["N", 0.5, 0.0, 0.5393], ["N", 0.6667, 0.3333, 0.5393], ["N", 0.8333, 0.6667, 0.5393], ["N", 0.8333, 0.1667, 0.5393], ["Ga", 0.0, 0.5, 0.4968], ["Ga", 0.1667, 0.8333, 0.4968], ["Ga", 0.0, 0.0, 0.4968], ["Ga", 0.1667, 0.3333, 0.4968], ["Ga", 0.3333, 0.6667, 0.4968], ["Ga", 0.3333, 0.1667, 0.4968], ["Ga", 0.5, 0.5, 0.4968], ["Ga", 0.6667, 0.8333, 0.4968], ["Ga", 0.5, 0.0, 0.4968], ["Ga", 0.6667, 0.3333, 0.4968], ["Ga", 0.8333, 0.6667, 0.4968], ["Ga", 0.8333, 0.1667, 0.4968], ["N", 0.1667, 0.6667, 0.4829], ["N", 0.3333, 1.0, 0.4829], ["N", 0.1667, 0.1667, 0.4829], ["N", 0.3333, 0.5, 0.4829], ["N", 0.5, 0.8333, 0.4829], ["N", 0.5, 0.3333, 0.4829], ["N", 0.6667, 0.6667, 0.4829], ["N", 0.8333, 1.0, 0.4829], ["N", 0.6667, 0.1667, 0.4829], ["N", 0.8333, 0.5, 0.4829], ["N", 0.0, 0.8333, 0.4829], ["N", 1.0, 0.3333, 0.4829], ["Ga", 0.1667, 0.6667, 0.4404], ["Ga", 0.3333, 1.0, 0.4404], ["Ga", 0.1667, 0.1667, 0.4404], ["Ga", 0.3333, 0.5, 0.4404], ["Ga", 0.5, 0.8333, 0.4404], ["Ga", 0.5, 0.3333, 0.4404], ["Ga", 0.6667, 0.6667, 0.4404], ["Ga", 0.8333, 1.0, 0.4404], ["Ga", 0.6667, 0.1667, 0.4404], ["Ga", 0.8333, 0.5, 0.4404], ["Ga", 0.0, 0.8333, 0.4404], ["Ga", 1.0, 0.3333, 0.4404], ["N", 0.0, 0.5, 0.4265], ["N", 0.1667, 0.8333, 0.4265], ["N", 0.0, 0.0, 0.4265], ["N", 0.1667, 0.3333, 0.4265], ["N", 0.3333, 0.6667, 0.4265], ["N", 0.3333, 0.1667, 0.4265], ["N", 0.5, 0.5, 0.4265], ["N", 0.6667, 0.8333, 0.4265], ["N", 0.5, 0.0, 0.4265], ["N", 0.6667, 0.3333, 0.4265], ["N", 0.8333, 0.6667, 0.4265], ["N", 0.8333, 0.1667, 0.4265], ["Ga", 0.0, 0.5, 0.3839], ["Ga", 0.1667, 0.8333, 0.3839], ["Ga", 0.0, 0.0, 0.3839], ["Ga", 0.1667, 0.3333, 0.3839], ["Ga", 0.3333, 0.6667, 0.3839], ["Ga", 0.3333, 0.1667, 0.3839], ["Ga", 0.5, 0.5, 0.3839], ["Ga", 0.6667, 0.8333, 0.3839], ["Ga", 0.5, 0.0, 0.3839], ["Ga", 0.6667, 0.3333, 0.3839], ["Ga", 0.8333, 0.6667, 0.3839], ["Ga", 0.8333, 0.1667, 0.3839], ["N", 0.1667, 0.6667, 0.37], ["N", 0.3333, 1.0, 0.37], ["N", 0.1667, 0.1667, 0.37], ["N", 0.3333, 0.5, 0.37], ["N", 0.5, 0.8333, 0.37], ["N", 0.5, 0.3333, 0.37], ["N", 0.6667, 0.6667, 0.37], ["N", 0.8333, 1.0, 0.37], ["N", 0.6667, 0.1667, 0.37], ["N", 0.8333, 0.5, 0.37], ["N", 0.0, 0.8333, 0.37], ["N", 1.0, 0.3333, 0.37], ["H", 0.3333, 1.0, 0.3479], ["H", 0.1667, 0.1667, 0.3479], ["H", 0.3333, 0.5, 0.3479], ["H", 0.5, 0.8333, 0.3479], ["H", 0.6667, 0.6667, 0.3479], ["H", 0.6667, 0.1667, 0.3479], ["H", 0.8333, 0.5, 0.3479], ["H", 0.0, 0.8333, 0.3479], ["H", 1.0, 0.3333, 0.3479], ["Ga", 0.002, 0.504, 0.0005], ["Ga", 0.1645, 0.8392, 0.0005], ["Ga", 0.9987, 0.0024, 0.0012], ["Ga", 0.1663, 0.3372, 0.9985], ["Ga", 0.3355, 0.6658, 0.002], ["Ga", 0.3399, 0.17, 0.9964], ["Ga", 0.4978, 0.4966, 0.0022], ["Ga", 0.6658, 0.8362, 0.9999], ["Ga", 0.4927, 0.9941, 0.9995], ["Ga", 0.6696, 0.3334, 0.998], ["Ga", 0.8333, 0.6658, 0.0019], ["Ga", 0.8278, 0.1621, 0.9996], ["N", 0.1692, 0.6724, 0.0139], ["N", 0.3318, 0.0037, 0.0136], ["N", 0.1708, 0.1706, 0.0115], ["N", 0.331, 0.4981, 0.0152], ["N", 0.5001, 0.8328, 0.0146], ["N", 0.504, 0.3312, 0.0137], ["N", 0.6666, 0.6688, 0.0139], ["N", 0.8317, 0.0009, 0.0147], ["N", 0.6619, 0.1634, 0.0129], ["N", 0.8336, 0.499, 0.0139], ["N", 0.9972, 0.8348, 0.0151], ["N", 0.9963, 0.3318, 0.0128], ["Ga", 0.1672, 0.668, 0.0564], ["Ga", 0.3335, 0.0013, 0.0559], ["Ga", 0.1686, 0.168, 0.0552], ["Ga", 0.3327, 0.4994, 0.0569], ["Ga", 0.5005, 0.8338, 0.0566], ["Ga", 0.5006, 0.3319, 0.0559], ["Ga", 0.6668, 0.6676, 0.0564], ["Ga", 0.8328, 0.0001, 0.0566], ["Ga", 0.6658, 0.1663, 0.0556], ["Ga", 0.8328, 0.4991, 0.0564], ["Ga", 0.9998, 0.8336, 0.0569], ["Ga", 0.9996, 0.3327, 0.0558], ["N", 0.0, 0.5, 0.0703], ["N", 0.1667, 0.8333, 0.0703], ["N", 0.0, 0.0, 0.0703], ["N", 0.1667, 0.3333, 0.0703], ["N", 0.3333, 0.6667, 0.0703], ["N", 0.3333, 0.1667, 0.0703], ["N", 0.5, 0.5, 0.0703], ["N", 0.6667, 0.8333, 0.0703], ["N", 0.5, 0.0, 0.0703], ["N", 0.6667, 0.3333, 0.0703], ["N", 0.8333, 0.6667, 0.0703], ["N", 0.8333, 0.1667, 0.0703], ["Ga", 0.0, 0.5, 0.1129], ["Ga", 0.1667, 0.8333, 0.1129], ["Ga", 0.0, 0.0, 0.1129], ["Ga", 0.1667, 0.3333, 0.1129], ["Ga", 0.3333, 0.6667, 0.1129], ["Ga", 0.3333, 0.1667, 0.1129], ["Ga", 0.5, 0.5, 0.1129], ["Ga", 0.6667, 0.8333, 0.1129], ["Ga", 0.5, 0.0, 0.1129], ["Ga", 0.6667, 0.3333, 0.1129], ["Ga", 0.8333, 0.6667, 0.1129], ["Ga", 0.8333, 0.1667, 0.1129], ["N", 0.1667, 0.6667, 0.1268], ["N", 0.3333, 1.0, 0.1268], ["N", 0.1667, 0.1667, 0.1268], ["N", 0.3333, 0.5, 0.1268], ["N", 0.5, 0.8333, 0.1268], ["N", 0.5, 0.3333, 0.1268], ["N", 0.6667, 0.6667, 0.1268], ["N", 0.8333, 1.0, 0.1268], ["N", 0.6667, 0.1667, 0.1268], ["N", 0.8333, 0.5, 0.1268], ["N", 0.0, 0.8333, 0.1268], ["N", 1.0, 0.3333, 0.1268], ["Ga", 0.1667, 0.6667, 0.1693], ["Ga", 0.3333, 1.0, 0.1693], ["Ga", 0.1667, 0.1667, 0.1693], ["Ga", 0.3333, 0.5, 0.1693], ["Ga", 0.5, 0.8333, 0.1693], ["Ga", 0.5, 0.3333, 0.1693], ["Ga", 0.6667, 0.6667, 0.1693], ["Ga", 0.8333, 1.0, 0.1693], ["Ga", 0.6667, 0.1667, 0.1693], ["Ga", 0.8333, 0.5, 0.1693], ["Ga", 0.0, 0.8333, 0.1693], ["Ga", 1.0, 0.3333, 0.1693], ["N", 0.0, 0.5, 0.1832], ["N", 0.1667, 0.8333, 0.1832], ["N", 0.0, 0.0, 0.1832], ["N", 0.1667, 0.3333, 0.1832], ["N", 0.3333, 0.6667, 0.1832], ["N", 0.3333, 0.1667, 0.1832], ["N", 0.5, 0.5, 0.1832], ["N", 0.6667, 0.8333, 0.1832], ["N", 0.5, 0.0, 0.1832], ["N", 0.6667, 0.3333, 0.1832], ["N", 0.8333, 0.6667, 0.1832], ["N", 0.8333, 0.1667, 0.1832], ["Ga", 0.0, 0.5, 0.2257], ["Ga", 0.1667, 0.8333, 0.2257], ["Ga", 0.0, 0.0, 0.2257], ["Ga", 0.1667, 0.3333, 0.2257], ["Ga", 0.3333, 0.6667, 0.2257], ["Ga", 0.3333, 0.1667, 0.2257], ["Ga", 0.5, 0.5, 0.2257], ["Ga", 0.6667, 0.8333, 0.2257], ["Ga", 0.5, 0.0, 0.2257], ["Ga", 0.6667, 0.3333, 0.2257], ["Ga", 0.8333, 0.6667, 0.2257], ["Ga", 0.8333, 0.1667, 0.2257], ["N", 0.1667, 0.6667, 0.2397], ["N", 0.3333, 1.0, 0.2397], ["N", 0.1667, 0.1667, 0.2397], ["N", 0.3333, 0.5, 0.2397], ["N", 0.5, 0.8333, 0.2397], ["N", 0.5, 0.3333, 0.2397], ["N", 0.6667, 0.6667, 0.2397], ["N", 0.8333, 1.0, 0.2397], ["N", 0.6667, 0.1667, 0.2397], ["N", 0.8333, 0.5, 0.2397], ["N", 0.0, 0.8333, 0.2397], ["N", 1.0, 0.3333, 0.2397], ["H", 0.3333, 1.0, 0.2618], ["H", 0.1667, 0.1667, 0.2618], ["H", 0.3333, 0.5, 0.2618], ["H", 0.5, 0.8333, 0.2618], ["H", 0.6667, 0.6667, 0.2618], ["H", 0.6667, 0.1667, 0.2618], ["H", 0.8333, 0.5, 0.2618], ["H", 0.0, 0.8333, 0.2618], ["H", 1.0, 0.3333, 0.2618], ["Y", 0.6477, 0.6487, 0.9374], ["Al", 0.9385, 0.0843, 0.7996], ["O", 0.162, 0.2476, 0.901], ["Y", 0.8548, 0.0125, 0.6774], ["O", 0.9029, 0.7582, 0.7553], ["O", 0.1117, 0.3694, 0.7353], ["Al", 0.9333, 0.2456, 0.7418], ["Al", 0.5903, 0.266, 0.797], ["O", 0.1165, 0.4739, 0.9084], ["O", 0.6565, 0.8413, 0.9589], ["O", 0.6446, 0.5572, 0.7458], ["O", 0.2302, 0.1348, 0.7625], ["O", 0.3882, 0.5773, 0.7466], ["Y", 0.8487, 0.5238, 0.75], ["Al", 0.7211, 0.2027, 0.9385], ["O", 0.1322, 0.8693, 0.9622], ["Al", 0.7263, 0.9917, 0.7426], ["Y", 0.8734, 0.7591, 0.8752], ["O", 0.0317, 0.5307, 0.9608], ["O", 0.0199, 0.7656, 0.915], ["O", 0.339, 0.4729, 0.6967], ["Al", 0.5189, 0.7074, 0.8839], ["Al", 0.3871, 0.9322, 0.7434], ["O", 0.8189, 0.309, 0.7461], ["O", 0.9789, 0.9866, 0.8664], ["O", 0.3862, 0.3424, 0.7307], ["O", 0.8332, 0.8389, 0.9198], ["O", 0.6792, 0.7953, 0.8652], ["O", 0.1751, 0.3734, 0.9588], ["O", 0.2999, 0.7849, 0.8151], ["O", 0.3565, 0.7728, 0.7593], ["O", 0.2691, 0.7577, 0.921], ["O", 0.5022, 0.5375, 0.6466], ["O", 0.0116, 0.0535, 0.6454], ["Al", 0.824, 0.9843, 0.9395], ["O", 0.3871, 0.6729, 0.8601], ["Al", 0.8374, 0.511, 0.6676], ["O", 0.808, 0.9967, 0.8263], ["O", 0.037, 0.2602, 0.8038], ["O", 0.0955, 0.5855, 0.762], ["Al", 0.2149, 0.5723, 0.7371], ["O", 0.0144, 0.9707, 0.7954], ["Al", 0.3331, 0.4848, 0.6603], ["O", 0.0023, 0.5452, 0.651], ["Y", 0.1934, 0.6673, 0.8753], ["O", 0.7968, 0.1232, 0.9593], ["O", 0.1973, 0.6354, 0.7036], ["Y", 0.3389, 0.3633, 0.9298], ["Al", 0.4049, 0.2664, 0.7611], ["O", 0.3398, 0.6532, 0.9612], ["O", 0.1466, 0.9695, 0.6808], ["O", 0.1361, 0.5187, 0.8361], ["O", 0.4924, 0.0377, 0.6516], ["O", 0.9615, 0.9825, 0.9617], ["Al", 0.8497, 0.0459, 0.8666], ["O", 0.5345, 0.7557, 0.8052], ["O", 0.3356, 0.966, 0.7106], ["Al", 0.4147, 0.4046, 0.8254], ["Al", 0.1941, 0.022, 0.7919], ["Al", 0.3594, 0.6621, 0.8231], ["O", 0.5469, 0.4734, 0.8505], ["O", 0.6233, 0.6569, 0.7], ["Al", 0.61, 0.4124, 0.8775], ["O", 0.4977, 0.4864, 0.9633], ["O", 0.5273, 0.1063, 0.814], ["Al", 0.9621, 0.835, 0.9449], ["Al", 0.4907, 0.7293, 0.7668], ["O", 0.3239, 0.1419, 0.6495], ["Al", 0.6604, 0.665, 0.6635], ["Al", 0.4283, 0.15, 0.9244], ["Al", 0.1833, 0.7389, 0.7834], ["O", 0.8418, 0.6664, 0.9611], ["O", 0.2273, 0.8208, 0.6504], ["Al", 0.5326, 0.9841, 0.8879], ["O", 0.3861, 0.9248, 0.8662], ["Al", 0.3157, 0.9869, 0.6717], ["O", 0.714, 0.3505, 0.6485], ["Al", 0.0202, 0.2793, 0.901], ["Al", 0.4927, 0.5261, 0.7239], ["Al", 0.2264, 0.3249, 0.7177], ["Al", 0.1613, 0.3754, 0.8264], ["Al", 0.92, 0.7833, 0.7935], ["O", 0.711, 0.3347, 0.9582], ["O", 0.2514, 0.0192, 0.8271], ["O", 0.7253, 0.5507, 0.9018], ["O", 0.6896, 0.0675, 0.8693], ["Y", 0.8846, 0.5241, 0.9272], ["O", 0.7259, 0.3571, 0.8613], ["O", 0.9853, 0.6377, 0.8651], ["O", 0.8704, 0.0912, 0.7654], ["O", 0.8217, 0.1139, 0.7147], ["Y", 0.9234, 0.5017, 0.8274], ["O", 0.2842, 0.6054, 0.6476], ["Al", 0.196, 0.8616, 0.9277], ["O", 0.2142, 0.3166, 0.6477], ["O", 0.236, 0.9108, 0.7684], ["Y", 0.0965, 0.9588, 0.7249], ["O", 0.8786, 0.0933, 0.9079], ["O", 0.8405, 0.3106, 0.9112], ["O", 0.9449, 0.2536, 0.8644], ["O", 0.271, 0.019, 0.9091], ["O", 0.371, 0.1949, 0.9564], ["O", 0.249, 0.29, 0.8417], ["O", 0.8743, 0.884, 0.7112], ["O", 0.578, 0.0159, 0.7444], ["Al", 0.1738, 0.5254, 0.9449], ["Y", 0.2015, 0.1156, 0.8707], ["Al", 0.7842, 0.249, 0.8748], ["O", 0.8527, 0.5437, 0.7039], ["Al", 0.6923, 0.8124, 0.8265], ["O", 0.4533, 0.9552, 0.9609], ["O", 0.6573, 0.815, 0.7498], ["O", 0.3338, 0.4991, 0.8105], ["O", 0.6227, 0.2132, 0.6984], ["O", 0.4702, 0.5726, 0.9085], ["Al", 0.1741, 0.6543, 0.6678], ["Al", 0.7532, 0.7328, 0.7317], ["Al", 0.6468, 0.1961, 0.7336], ["O", 0.4649, 0.2894, 0.8998], ["O", 0.7922, 0.7332, 0.8198], ["O", 0.7832, 0.1407, 0.6508], ["O", 0.7004, 0.8291, 0.6496], ["O", 0.7918, 0.6301, 0.6497], ["O", 0.4579, 0.3223, 0.7976], ["O", 0.5314, 0.8453, 0.9079], ["Al", 0.1705, 0.1331, 0.6652], ["O", 0.7576, 0.4107, 0.7958], ["O", 0.0208, 0.7042, 0.8016], ["Al", 0.4346, 0.812, 0.9413], ["Al", 0.3812, 0.9682, 0.8295], ["Al", 0.6543, 0.1805, 0.6645], ["O", 0.5387, 0.2241, 0.7582], ["O", 0.1208, 0.1669, 0.7005], ["O", 0.5668, 0.1149, 0.9156]]}, "definitions": "The barrier for holes is the channel's valence edge less the insulator's, and that for electrons is the insulator's conduction edge less the channel's. By our own rule, the glass's valence edge passes over one filled level for every 20 anions, which in oxides usually puts it 0.2 to 0.7 eV under the highest, and with nitrogen can put it further. Its conduction edge passes over up to as many empty levels that are spread over fewer than ten atoms.", "run_times": ["r²SCAN and HSE06 on the channel's crystal (4 atoms): 11 s on 16 vCPUs (Intel Xeon).", "melt, quench and vibrations of the glass with PET-MAD, 6 runs (115 atoms): 1,023 to 2,769 s each on 4 vCPUs (AMD EPYC, Intel Xeon).", "r²SCAN relaxation of the glass in the DFT code, 6 runs (115 atoms): 111 to 410 s each on 16 vCPUs (AMD EPYC, Intel Xeon).", "levels of the glass in the DFT code, once with HSE06 and twice with dielectric-dependent PBE0, 6 runs (115 atoms): 162 to 197 s each on 16 vCPUs (AMD EPYC).", "melt and quench of the insulator on the channel with PET-MAD, 10 runs (302 atoms): 783 to 1,766 s each on 16 vCPUs (AMD EPYC, Intel Xeon).", "r²SCAN relaxation of the stack in the DFT code, 10 runs (392 atoms): 323 to 1,390 s each on 16 vCPUs (AMD EPYC, Intel Xeon)."]}